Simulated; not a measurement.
{"formula": "Sc2Ge2O7", "space_group": "C2/m", "property": "Seebeck coefficient against doping and temperature", "of": {"carriers": "holes"}, "method": {"name": "Boltzmann equation at a constant relaxation time, on HSE06's bands with spin–orbit coupling, as our own script fitted them to its levels and r²SCAN's", "program": "The DFT code and BoltzTraP2 26.3.1", "known_error": "In our only tests with gaps over 1 eV in r²SCAN, on three oxides and TiCoSb, whose gaps reach 2.2 eV, it fell short of all 14 measured coefficients, typically by a third."}, "notes": ["BoltzTraP2 interpolated the bands from 224 k-points that symmetry leaves distinct, and misses further points near the edges by about 2 meV.", "Each mass is that of one parabolic band with as many holes and the same conductivity or Seebeck coefficient.", "The values without an axis are for grains of all orientations side by side. In so low a symmetry the axes are the conductivity's principal ones, which are found anew at each doping and temperature.", "While one sign of carrier conducts, the coefficient depends on how the relaxation time changes with energy, and not on its length. The second set of values has scattering in proportion to the density of states, which in doped crystals missed measurements by more, nearly always falling short, and sometimes had the wrong sign.", "Doping only moves the Fermi level in the static crystal's bands, which is crude at 10²¹ per cm³. Phonon drag and polarons are left out, and whether the crystal can be so doped or so heated isn't calculated.", "The remaining notes are on the crystal's structure and ground state.", "The gap in r²SCAN is typically 20 to 30% too narrow, by our tests."], "caution": "Some of these results are doubtful; see the notes after them.", "structure": {"cell": {"a": 6.567, "b": 8.7, "c": 4.921, "beta": 102.69}, "sites": [["Sc", "4g", 0, 0.3094, 0], ["Ge", "4i", 0.2368, 0, 0.4037], ["O", "2c", 0, 0, 0.5], ["O", "4i", 0.4128, 0, 0.7295], ["O", "8j", 0.2382, 0.1669, 0.2045]], "relaxed_in": "r²SCAN", "starting_structure": "a calculated one from the Open Quantum Materials Database"}, "values": {"net_doping_per_cm3": [1e+18, 1e+19, 1e+20, 1e+21], "seebeck_coefficient_microvolt_per_K": {"300 K": [782, 584, 386, 194], "600 K": [847, 649, 451, 253], "900 K": [887, 689, 491, 293]}, "seebeck_coefficient_with_scattering_by_density_of_states_microvolt_per_K": {"300 K": [712, 514, 319, 144], "600 K": [825, 627, 429, 238], "900 K": [878, 679, 481, 286]}, "seebeck_coefficient_by_axis_microvolt_per_K": {"best conducting": {"300 K": [776, 578, 380, 188], "600 K": [836, 638, 440, 242], "900 K": [878, 679, 481, 284]}, "second": {"300 K": [787, 589, 392, 202], "600 K": [857, 659, 460, 263], "900 K": [892, 694, 495, 297]}, "third": {"300 K": [789, 591, 393, 202], "600 K": [859, 661, 462, 266], "900 K": [900, 702, 504, 307]}}, "conductivity_over_relaxation_time_1e18_per_ohm_m_s": {"300 K": [0.0048, 0.048, 0.47, 4.4], "600 K": [0.0033, 0.033, 0.33, 3.1], "900 K": [0.0027, 0.027, 0.27, 2.6]}, "conductivity_over_relaxation_time_by_axis_1e18_per_ohm_m_s": {"best conducting": {"300 K": [0.0076, 0.076, 0.75, 6.8], "600 K": [0.0049, 0.049, 0.48, 4.6], "900 K": [0.0038, 0.038, 0.37, 3.6]}, "second": {"300 K": [0.0035, 0.035, 0.34, 3.2], "600 K": [0.0025, 0.025, 0.25, 2.4], "900 K": [0.0022, 0.021, 0.21, 2.1]}, "third": {"300 K": [0.0033, 0.033, 0.33, 3.0], "600 K": [0.0024, 0.024, 0.24, 2.3], "900 K": [0.0021, 0.021, 0.21, 2.0]}}, "fermi_level_below_the_valence_band_top_eV": {"300 K": [-0.17, -0.11, -0.05, 0.01], "600 K": [-0.41, -0.29, -0.17, -0.04], "900 K": [-0.65, -0.48, -0.3, -0.11]}, "conductivity_mass_in_electron_masses": {"300 K": [5.9, 5.9, 5.9, 6.5], "600 K": [8.6, 8.6, 8.6, 9.1], "900 K": [11, 11, 11, 11]}, "seebeck_mass_in_electron_masses": {"300 K": [9.3, 9.3, 9.3, 9.2], "600 K": [7.7, 7.8, 7.7, 7.5], "900 K": [7.0, 7.0, 7.0, 6.9]}, "highest_power_factor_over_relaxation_time_1e10_W_per_m_K2_s": {"300 K": 17, "600 K": 20, "900 K": 22}, "doping_at_that_power_factor_per_cm3": {"300 K": 1e+21, "600 K": 1e+21, "900 K": 1e+21}, "seebeck_coefficient_at_that_power_factor_microvolt_per_K": {"300 K": 194, "600 K": 253, "900 K": 293}, "gap_of_these_bands_eV": 6.33}, "ground_state": {"method": "r²SCAN", "program": "dft", "energy_above_hull_meV_per_atom": 10, "magnetic_order": "none"}, "notes_on_the_results": {"notes": ["The holes are so heavy that they may hop rather than move in bands, which the calculation assumes.", "The bands are r²SCAN's, corrected by a fit to HSE06's own levels at 52 k-points. Near the edges the fit misses a point that is left out of it by about 5 meV, on average.", "The bands have a gap of 6.33 eV, against a gap of 5.07 eV in r²SCAN with spin–orbit coupling.", "Within 0.3 eV of their top, the valence bands have maxima at a point near k = (0.21, 0.01, 0.12) (2 valleys), at the zone-boundary point k = (0.5, 0.5, −0.5) (2 valleys, 0.03 eV lower), at the zone-boundary point k = (0, 0, 0.5) (one valley, 0.08 eV lower), at the zone-boundary point k = (0, 1, 0.5) (one valley, 0.21 eV lower) and further off at other points. Here k is in the reciprocal axes of the conventional cell. Valleys with a barrier of under 15 meV between them count as one.", "The highest power factor is sought among the dopings of 10¹⁷ to 10²¹ per cm³ that give the coefficient the carriers' own sign, and leave the Fermi level within 0.5 eV of the gap. At 300, 600 and 900 K it is still rising at one of those limits.", "The remaining notes are on the crystal's structure and ground state.", "The crystal lies 10 meV per atom above another structure of this formula, one from the Materials Project in space group Fd-3m."]}, "run_times": {"this_property": ["r²SCAN+SOC single point with band energies, 7 runs (11 atoms, 80 k-points): from 11 s (bands at 11 k-points) to 34 s (bands at 113 k-points) on 16 vCPUs, summing to 2.7 min.", "Gaussian-process model of a hybrid's correction to the bands, 3 runs: 1 to 2 s each on 4 vCPUs (AMD EPYC), summing to 5 s.", "HSE06+SOC single point with band energies, 2 runs (11 atoms, 30 k-points, light settings): 3.8 min (bands at 18 k-points) and 6.6 min (bands at 22 k-points) on 16 vCPUs (AMD EPYC).", "BoltzTraP2, band interpolation and Boltzmann transport (11 atoms, 13 bands, 224 irreducible k-points): 7 s on 4 vCPUs (AMD EPYC).", "BoltzTraP2, band interpolation and search for valleys (11 atoms, 13 bands, 224 irreducible k-points): 3 s on 4 vCPUs (AMD EPYC).", "Together these used 3.5 vCPU-hours."]}}